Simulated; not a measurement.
{"formula": "Ni2Si", "space_group": "Cmcm", "property": "Bader charges", "method": {"name": "r²SCAN, with Bader's analysis of the density", "program": "our DFT code", "known_error": "In our tests on over 100 crystals, our DFT code's and VASP's mean charges of an element differed by 0.01 e in the median, and by about 0.3 e at most, in perchlorates, where our DFT code's match a calculation with all the electrons."}, "notes": ["A Bader charge is not an oxidation state: in a salt it's usually smaller, and in an alloy it also counts how the atoms share the space.", "Our own script averages the atoms' charges, and gives any maximum of the density on a bond between two like atoms of a non-metal or metalloid to those atoms.", "Electrons between the atoms, as in an electride, count as an atom's unless the density has a maximum there."], "structure": {"cell": {"a": 3.327, "b": 10.678, "c": 3.587}, "sites": [["Ni", "4c", 0, 0.0744, 0.25], ["Ni", "4c", 0, 0.7544, 0.25], ["Si", "4c", 0, 0.4008, 0.25]], "relaxed_in": "r²SCAN", "starting_structure": "a calculated one from the Alexandria database"}, "values": {"mean_charges_e": {"Ni": -0.22, "Si": 0.45}, "mean_basin_volumes_Å3": {"Ni": 10.5, "Si": 10.8}}, "ground_state": {"method": "r²SCAN", "program": "our DFT code", "energy_above_hull_meV_per_atom": 91, "magnetic_order": "none"}, "notes_on_the_results": {"notes": ["The remaining notes are on the crystal's structure and ground state.", "The crystal lies 91 meV per atom above another structure of this formula, a measured one (COD 2310985) in space group Pnma."]}, "run_times": {"this_property": ["Our DFT code, r²SCAN single point with Bader charges (6 atoms, 1,350 k-points): 29 s on 4 vCPUs (AMD EPYC)."]}}